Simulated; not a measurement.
{"material": "amorphous Ca₀.₉Sc₀.₁O₁.₀₅ on Ge", "family": "amorphous insulators on silicon, germanium and other cubic channels", "design": {"channel": "Ge", "host": "Ca", "guest": "Sc", "share": 0.1, "nitrogen": 0}, "what": "one periodic stack of amorphous Ca₀.₉Sc₀.₁O₁.₀₅ and Ge(001), with two interfaces", "formula": "Ca59Sc6Ge88O84", "method": "A stack is periodic, with two abrupt interfaces on Ge(001), and has no native oxide, interlayer, hydrogen or fixed charge. The insulator has just enough extra anions to take the electrons of the faces' cut bonds. The insulator was melted and quenched between the faces by the learned potential PET-MAD, with every mass set to 25 u, under restraints that keep the channel whole, its back bonds free of anions, the anions apart and the film unpolarised. Then r²SCAN relaxed it for up to about eight steps at one k-point, with the channel's inner planes held, and lined up the two sides by the potentials at their atoms. The insulator's edges are medians over 6 cells of the glass alone, which PET-MAD quenched and r²SCAN relaxed. They are from PBE0 with 1/ε∞ of exact exchange, in one snapshot of PET-MAD's zero-point and 300 K vibrations. The channel's edges are HSE06's at r²SCAN's lattice, with the valence edge raised as spin–orbit coupling raises r²SCAN's. The code is our DFT code, but for the channel's lattice and spin–orbit shift and the glass's ε∞, which are VASP's.", "check_against_measurements": {"summary": "This method failed its check, against internal photoemission from one group on 12 channels and photoemission from seven groups on silicon. Between channels, a change in the insulator's conduction edge over the channel's valence edge was 0.68 eV off (root mean square), where 0.5 was allowed and predicting no change gives 0.70. A change of insulator was 0.69 eV off for electrons, against 0.64, and 0.87 for holes, against 0.92. Without silica, both were about twice as far off as predicting no change. Against internal photoemission, the conduction edges of insulators other than silica lay 0.5 eV too low on silicon, on average, and 0.5 eV too high on germanium. Barriers for holes were 0.7 eV too high on average, and Al₂O₃'s and HfO₂'s on silicon 0.9 to 2.3 eV too high. Nine of the alloy channels weren't compared, SiGe among them. The channel's gap, which the barrier for electrons subtracts, is unchecked, as are the density, the permittivity and the bonds.", "properties": {}}, "caveats": ["The potential feels no long-range field, and it sets where the ions near the interface end up, and so the interface's dipole. Melting eight pairs again in r²SCAN moved their mean barriers by up to 0.7 eV, and the standard errors leave that out.", "A stack has a gap if r²SCAN gives it over 0.3 eV at its one k-point. The others are averaged in, and the mean is unsound if they are the majority.", "By our own rule, a cell is partly crystallised if its cations' strongest Bragg peak is over half a perfect crystal's. Glassy ones have 0.15 to 0.4 of it, and some lie between.", "The hybrid's gaps of these glasses can miss those of real films by about 2 eV either way. Silica's is 9.9 eV against a measured 8.9 (Afanas'ev and Stesmans, 2000)."], "this_stack": {"electron_barrier_ev": 1.738, "hole_barrier_ev": 2.616, "r2scan_gap_at_one_k_point_ev": 0.87}, "mean_of_all_stacks": {"electron_barrier_ev": 2.109, "hole_barrier_ev": 2.244, "percent_with_a_gap": 80.0}, "partly_crystallised": false, "strongest_bragg_peak_of_the_cations": 0.338, "mean_atom_of_the_channel_faces": {"bonds_to_insulator_anions": 2.062, "bonds_to_insulator_cations": 0.0, "bonds_along_the_face": 0.0, "share_with_under_four_bonds": 0.0}, "largest_force_left_ev_angstrom": 0.256, "quench_ps": 14.1, "structure_from_learned_potential": {"lattice_angstrom": [[11.361, 0.0, 0.0], [0.0, 11.361, 0.0], [0.0, 0.0, 34.496]], "sites_fractional": [["Ge", 0.0189, 0.0083, 0.4164], ["Ge", 0.2353, 0.2214, 0.4194], ["Ge", 0.9941, 0.4963, 0.415], ["Ge", 0.287, 0.7575, 0.4154], ["Ge", 0.4847, 0.9818, 0.4109], ["Ge", 0.7767, 0.2896, 0.4188], ["Ge", 0.5077, 0.5044, 0.4032], ["Ge", 0.7289, 0.6985, 0.4086], ["Ge", 0.1285, 0.3693, 0.3763], ["Ge", 0.3709, 0.1222, 0.3721], ["Ge", 0.1311, 0.8687, 0.3753], ["Ge", 0.3759, 0.6276, 0.3666], ["Ge", 0.6352, 0.3687, 0.3696], ["Ge", 0.8786, 0.1316, 0.3774], ["Ge", 0.6306, 0.8683, 0.3726], ["Ge", 0.8799, 0.6129, 0.3676], ["Ge", 0.001, 0.2506, 0.3323], ["Ge", 0.2477, 0.9967, 0.3308], ["Ge", 0.0024, 0.7517, 0.3311], ["Ge", 0.2458, 0.4961, 0.3309], ["Ge", 0.4995, 0.2471, 0.3309], ["Ge", 0.7538, 0.0034, 0.333], ["Ge", 0.5037, 0.7538, 0.3286], ["Ge", 0.7501, 0.496, 0.3274], ["Ge", 0.125, 0.125, 0.2882], ["Ge", 0.375, 0.375, 0.2882], ["Ge", 0.125, 0.625, 0.2882], ["Ge", 0.375, 0.875, 0.2882], ["Ge", 0.625, 0.125, 0.2882], ["Ge", 0.875, 0.375, 0.2882], ["Ge", 0.625, 0.625, 0.2882], ["Ge", 0.875, 0.875, 0.2882], ["Ge", 0.0, 0.0, 0.247], ["Ge", 0.25, 0.25, 0.247], ["Ge", 0.0, 0.5, 0.247], ["Ge", 0.25, 0.75, 0.247], ["Ge", 0.5, 0.0, 0.247], ["Ge", 0.75, 0.25, 0.247], ["Ge", 0.5, 0.5, 0.247], ["Ge", 0.75, 0.75, 0.247], ["Ge", 0.125, 0.375, 0.2058], ["Ge", 0.375, 0.125, 0.2058], ["Ge", 0.125, 0.875, 0.2058], ["Ge", 0.375, 0.625, 0.2058], ["Ge", 0.625, 0.375, 0.2058], ["Ge", 0.875, 0.125, 0.2058], ["Ge", 0.625, 0.875, 0.2058], ["Ge", 0.875, 0.625, 0.2058], ["Ge", 0.0, 0.25, 0.1647], ["Ge", 0.25, 0.0, 0.1647], ["Ge", 0.0, 0.75, 0.1647], ["Ge", 0.25, 0.5, 0.1647], ["Ge", 0.5, 0.25, 0.1647], ["Ge", 0.75, 0.0, 0.1647], ["Ge", 0.5, 0.75, 0.1647], ["Ge", 0.75, 0.5, 0.1647], ["Ge", 0.125, 0.125, 0.1235], ["Ge", 0.375, 0.375, 0.1235], ["Ge", 0.125, 0.625, 0.1235], ["Ge", 0.375, 0.875, 0.1235], ["Ge", 0.625, 0.125, 0.1235], ["Ge", 0.875, 0.375, 0.1235], ["Ge", 0.625, 0.625, 0.1235], ["Ge", 0.875, 0.875, 0.1235], ["Ge", 0.0043, 0.9993, 0.0803], ["Ge", 0.2489, 0.2533, 0.0806], ["Ge", 0.0082, 0.4911, 0.0811], ["Ge", 0.2482, 0.7519, 0.0784], ["Ge", 0.5018, 0.0033, 0.0811], ["Ge", 0.7561, 0.2488, 0.0788], ["Ge", 0.5002, 0.5003, 0.0807], ["Ge", 0.7535, 0.7505, 0.0838], ["Ge", 0.1513, 0.3943, 0.0362], ["Ge", 0.3824, 0.1333, 0.039], ["Ge", 0.1322, 0.8852, 0.0345], ["Ge", 0.3756, 0.6246, 0.037], ["Ge", 0.6377, 0.3881, 0.039], ["Ge", 0.8945, 0.1301, 0.0363], ["Ge", 0.6449, 0.8885, 0.0435], ["Ge", 0.8869, 0.6319, 0.0443], ["Ge", 0.0427, 0.2416, 0.9965], ["Ge", 0.2543, 0.0265, 0.992], ["Ge", 0.9847, 0.7651, 0.9989], ["Ge", 0.3109, 0.516, 0.9765], ["Ge", 0.5038, 0.2732, 0.9981], ["Ge", 0.7828, 0.9893, 0.9951], ["Ge", 0.5295, 0.7499, 0.0064], ["Ge", 0.7521, 0.5373, 0.9986], ["Ca", 0.352, 0.6123, 0.7756], ["Sc", 0.7906, 0.5304, 0.8804], ["O", 0.8061, 0.4969, 0.5518], ["Ca", 0.1314, 0.4412, 0.7556], ["Ca", 0.747, 0.6954, 0.7578], ["O", 0.435, 0.4446, 0.4427], ["Ca", 0.56, 0.486, 0.9421], ["Ca", 0.1845, 0.5333, 0.5986], ["O", 0.4307, 0.1806, 0.6332], ["Ca", 0.3721, 0.3388, 0.5597], ["O", 0.1145, 0.5507, 0.6981], ["Ca", 0.8724, 0.6653, 0.5859], ["O", 0.98, 0.5394, 0.8778], ["O", 0.5505, 0.9651, 0.5794], ["Ca", 0.7433, 0.2216, 0.696], ["Ca", 0.7332, 0.9112, 0.4625], ["O", 0.1595, 0.6524, 0.7857], ["O", 0.5719, 0.3584, 0.8013], ["Ca", 0.2686, 0.4813, 0.4836], ["O", 0.2082, 0.3348, 0.8751], ["O", 0.2869, 0.2579, 0.4662], ["O", 0.3887, 0.5968, 0.9389], ["O", 0.1725, 0.0085, 0.6308], ["Ca", 0.5248, 0.045, 0.9336], ["O", 0.551, 0.6396, 0.7645], ["Ca", 0.916, 0.7712, 0.6729], ["O", 0.1572, 0.1458, 0.9754], ["O", 0.9741, 0.2837, 0.9527], ["Ca", 0.0907, 0.7691, 0.4872], ["Ca", 0.6023, 0.2762, 0.8688], ["Ca", 0.1537, 0.0967, 0.8214], ["O", 0.5088, 0.8369, 0.9648], ["O", 0.5927, 0.815, 0.501], ["O", 0.4032, 0.38, 0.9739], ["Ca", 0.8158, 0.0742, 0.8147], ["Ca", 0.7303, 0.9683, 0.7212], ["O", 0.8935, 0.0682, 0.6946], ["Ca", 0.2572, 0.8482, 0.6642], ["Ca", 0.4826, 0.6687, 0.4824], ["O", 0.2368, 0.1923, 0.5685], ["O", 0.604, 0.613, 0.4267], ["Ca", 0.9853, 0.2194, 0.7519], ["Ca", 0.6955, 0.841, 0.5534], ["Ca", 0.7989, 0.1988, 0.5206], ["Ca", 0.0716, 0.2998, 0.5582], ["Ca", 0.5287, 0.4362, 0.7391], ["O", 0.8103, 0.3408, 0.8671], ["O", 0.026, 0.684, 0.9584], ["O", 0.6613, 0.0559, 0.6599], ["O", 0.3325, 0.4437, 0.7403], ["O", 0.547, 0.874, 0.884], ["O", 0.876, 0.4061, 0.4351], ["Ca", 0.7768, 0.37, 0.8014], ["Ca", 0.329, 0.977, 0.7579], ["O", 0.761, 0.5878, 0.8203], ["O", 0.4476, 0.9017, 0.6628], ["O", 0.2742, 0.6871, 0.4614], ["Ca", 0.2114, 0.2418, 0.6396], ["Ca", 0.9638, 0.6102, 0.8089], ["Sc", 0.1882, 0.7778, 0.8308], ["Ca", 0.178, 0.1085, 0.5067], ["Ca", 0.9466, 0.9667, 0.5231], ["Ca", 0.6993, 0.8085, 0.8427], ["O", 0.5306, 0.9858, 0.736], ["O", 0.1628, 0.2811, 0.7926], ["Ca", 0.997, 0.7399, 0.8956], ["O", 0.7081, 0.2605, 0.4627], ["Ca", 0.6989, 0.5778, 0.6586], ["O", 0.8938, 0.8664, 0.6107], ["O", 0.636, 0.6443, 0.9827], ["O", 0.7934, 0.718, 0.8901], ["Sc", 0.4876, 0.3532, 0.6512], ["Ca", 0.6042, 0.1598, 0.594], ["Ca", 0.5063, 0.2698, 0.4724], ["Ca", 0.2831, 0.2438, 0.9244], ["O", 0.3256, 0.4123, 0.631], ["O", 0.9588, 0.4187, 0.7863], ["O", 0.3768, 0.1414, 0.7911], ["O", 0.7076, 0.7732, 0.6946], ["O", 0.1345, 0.1046, 0.4355], ["O", 0.1962, 0.4428, 0.5417], ["Ca", 0.0315, 0.3415, 0.8455], ["O", 0.6077, 0.3768, 0.6106], ["Ca", 0.3728, 0.7982, 0.9183], ["Ca", 0.2508, 0.5318, 0.8868], ["O", 0.0857, 0.0474, 0.7636], ["Ca", 0.6079, 0.5261, 0.5646], ["Ca", 0.5066, 0.7827, 0.7153], ["O", 0.7891, 0.4984, 0.9503], ["Ca", 0.5694, 0.167, 0.7746], ["O", 0.6722, 0.6881, 0.6002], ["O", 0.5114, 0.2033, 0.5338], ["O", 0.0426, 0.567, 0.4574], ["Ca", 0.8553, 0.0514, 0.6303], ["Ca", 0.6135, 0.8678, 0.6335], ["Ca", 0.316, 0.5488, 0.6821], ["O", 0.7289, 0.0176, 0.9477], ["O", 0.4301, 0.1759, 0.8842], ["O", 0.9428, 0.6986, 0.7458], ["O", 0.7987, 0.7255, 0.4524], ["O", 0.3035, 0.081, 0.7028], ["O", 0.5187, 0.5136, 0.6791], ["O", 0.2858, 0.916, 0.8194], ["O", 0.0446, 0.3817, 0.619], ["O", 0.7799, 0.8871, 0.7842], ["O", 0.937, 0.7443, 0.5288], ["Ca", 0.0944, 0.0454, 0.695], ["Ca", 0.4553, 0.023, 0.8443], ["O", 0.7518, 0.0052, 0.5179], ["O", 0.7783, 0.1948, 0.7625], ["Ca", 0.6914, 0.8072, 0.9355], ["O", 0.1946, 0.7185, 0.619], ["O", 0.3091, 0.7271, 0.719], ["Sc", 0.99, 0.4453, 0.6703], ["O", 0.0837, 0.8479, 0.7029], ["Ca", 0.978, 0.8828, 0.7709], ["O", 0.5467, 0.0548, 0.4506], ["Ca", 0.3391, 0.3201, 0.8271], ["Sc", 0.1202, 0.6973, 0.7289], ["O", 0.9932, 0.1618, 0.5196], ["O", 0.1022, 0.29, 0.7023], ["O", 0.4538, 0.5108, 0.5238], ["O", 0.6396, 0.1055, 0.8354], ["O", 0.3629, 0.5247, 0.833], ["O", 0.8221, 0.387, 0.6758], ["Sc", 0.4766, 0.0723, 0.6829], ["O", 0.1442, 0.9214, 0.528], ["Ca", 0.5371, 0.0094, 0.5156], ["O", 0.5354, 0.2567, 0.7051], ["O", 0.9028, 0.5917, 0.6455], ["O", 0.2085, 0.7304, 0.8843], ["O", 0.6175, 0.4815, 0.8838], ["O", 0.0186, 0.8089, 0.8315], ["O", 0.8027, 0.1928, 0.5877], ["Ca", 0.5567, 0.5423, 0.827], ["Ca", 0.8677, 0.5831, 0.4947], ["Ca", 0.8188, 0.3747, 0.6061], ["Ca", 0.8732, 0.1897, 0.9058], ["Ca", 0.3423, 0.0407, 0.5955], ["O", 0.5709, 0.233, 0.9543], ["O", 0.3908, 0.8686, 0.4313], ["O", 0.324, 0.9991, 0.9473], ["O", 0.9717, 0.1415, 0.8506], ["Ca", 0.2839, 0.2421, 0.7395], ["O", 0.8669, 0.8583, 0.9791], ["Ca", 0.0961, 0.8638, 0.5905], ["O", 0.1946, 0.4612, 0.9489], ["O", 0.9601, 0.935, 0.4567], ["Ca", 0.9998, 0.4849, 0.944]]}, "structure_after_r2scan": {"lattice_angstrom": [[11.361, 0.0, 0.0], [0.0, 11.361, 0.0], [0.0, 0.0, 34.496]], "sites_fractional": [["Ge", 0.0344, 0.003, 0.4177], ["Ge", 0.2326, 0.2319, 0.4163], ["Ge", 0.98, 0.4798, 0.414], ["Ge", 0.2783, 0.7526, 0.4125], ["Ge", 0.4683, 0.9832, 0.4111], ["Ge", 0.7607, 0.2761, 0.4194], ["Ge", 0.5088, 0.507, 0.4021], ["Ge", 0.7283, 0.7069, 0.4117], ["Ge", 0.1223, 0.37, 0.374], ["Ge", 0.3685, 0.1269, 0.3712], ["Ge", 0.1288, 0.8653, 0.3731], ["Ge", 0.377, 0.6261, 0.3653], ["Ge", 0.6324, 0.3663, 0.3695], ["Ge", 0.8758, 0.1209, 0.3807], ["Ge", 0.6235, 0.8702, 0.374], ["Ge", 0.8744, 0.6142, 0.3701], ["Ge", 0.9957, 0.2442, 0.3324], ["Ge", 0.2473, 0.9965, 0.3299], ["Ge", 0.9982, 0.7482, 0.3305], ["Ge", 0.2444, 0.4959, 0.3298], ["Ge", 0.4988, 0.2473, 0.3296], ["Ge", 0.7515, 0.0004, 0.3333], ["Ge", 0.5035, 0.7544, 0.3281], ["Ge", 0.7491, 0.4963, 0.328], ["Ge", 0.125, 0.125, 0.2882], ["Ge", 0.375, 0.375, 0.2882], ["Ge", 0.125, 0.625, 0.2882], ["Ge", 0.375, 0.875, 0.2882], ["Ge", 0.625, 0.125, 0.2882], ["Ge", 0.875, 0.375, 0.2882], ["Ge", 0.625, 0.625, 0.2882], ["Ge", 0.875, 0.875, 0.2882], ["Ge", 0.0, 0.0, 0.247], ["Ge", 0.25, 0.25, 0.247], ["Ge", 0.0, 0.5, 0.247], ["Ge", 0.25, 0.75, 0.247], ["Ge", 0.5, 0.0, 0.247], ["Ge", 0.75, 0.25, 0.247], ["Ge", 0.5, 0.5, 0.247], ["Ge", 0.75, 0.75, 0.247], ["Ge", 0.125, 0.375, 0.2058], ["Ge", 0.375, 0.125, 0.2058], ["Ge", 0.125, 0.875, 0.2058], ["Ge", 0.375, 0.625, 0.2058], ["Ge", 0.625, 0.375, 0.2058], ["Ge", 0.875, 0.125, 0.2058], ["Ge", 0.625, 0.875, 0.2058], ["Ge", 0.875, 0.625, 0.2058], ["Ge", 0.0, 0.25, 0.1647], ["Ge", 0.25, 0.0, 0.1647], ["Ge", 0.0, 0.75, 0.1647], ["Ge", 0.25, 0.5, 0.1647], ["Ge", 0.5, 0.25, 0.1647], ["Ge", 0.75, 0.0, 0.1647], ["Ge", 0.5, 0.75, 0.1647], ["Ge", 0.75, 0.5, 0.1647], ["Ge", 0.125, 0.125, 0.1235], ["Ge", 0.375, 0.375, 0.1235], ["Ge", 0.125, 0.625, 0.1235], ["Ge", 0.375, 0.875, 0.1235], ["Ge", 0.625, 0.125, 0.1235], ["Ge", 0.875, 0.375, 0.1235], ["Ge", 0.625, 0.625, 0.1235], ["Ge", 0.875, 0.875, 0.1235], ["Ge", 0.0004, 0.0004, 0.0809], ["Ge", 0.2471, 0.2551, 0.0804], ["Ge", 0.0043, 0.4946, 0.0812], ["Ge", 0.2455, 0.7528, 0.0798], ["Ge", 0.499, 0.0046, 0.0817], ["Ge", 0.7513, 0.2509, 0.0796], ["Ge", 0.4958, 0.5028, 0.0817], ["Ge", 0.7502, 0.7515, 0.0847], ["Ge", 0.1393, 0.3905, 0.0356], ["Ge", 0.3769, 0.1315, 0.0385], ["Ge", 0.1243, 0.8822, 0.0358], ["Ge", 0.3652, 0.6214, 0.0385], ["Ge", 0.628, 0.3872, 0.0396], ["Ge", 0.8829, 0.1275, 0.0374], ["Ge", 0.6363, 0.8837, 0.0444], ["Ge", 0.8771, 0.6302, 0.0443], ["Ge", 0.0258, 0.2404, 0.9973], ["Ge", 0.2385, 0.0276, 0.9941], ["Ge", 0.9755, 0.7635, 0.0], ["Ge", 0.283, 0.5052, 0.98], ["Ge", 0.4938, 0.2754, 0.9978], ["Ge", 0.7721, 0.9833, 0.9973], ["Ge", 0.514, 0.7482, 0.0093], ["Ge", 0.7362, 0.5385, 0.9994], ["Ca", 0.3152, 0.6288, 0.7766], ["Sc", 0.7602, 0.5401, 0.8821], ["O", 0.7981, 0.523, 0.5514], ["Ca", 0.0913, 0.4556, 0.7547], ["Ca", 0.7109, 0.7108, 0.7594], ["O", 0.427, 0.4611, 0.442], ["Ca", 0.5329, 0.4966, 0.9449], ["Ca", 0.1515, 0.5488, 0.5973], ["O", 0.3957, 0.1964, 0.6327], ["Ca", 0.338, 0.3536, 0.5613], ["O", 0.0783, 0.5667, 0.6984], ["Ca", 0.8471, 0.6847, 0.5896], ["O", 0.952, 0.5474, 0.8793], ["O", 0.5157, 0.9712, 0.5786], ["Ca", 0.7047, 0.2339, 0.6955], ["Ca", 0.6651, 0.9061, 0.4663], ["O", 0.1235, 0.6697, 0.7871], ["O", 0.5318, 0.3742, 0.8033], ["Ca", 0.2259, 0.4818, 0.4771], ["O", 0.178, 0.3452, 0.8733], ["O", 0.2699, 0.2783, 0.4638], ["O", 0.355, 0.5966, 0.9434], ["O", 0.135, 0.0208, 0.631], ["Ca", 0.4996, 0.0506, 0.9349], ["O", 0.5153, 0.6524, 0.7662], ["Ca", 0.8776, 0.7813, 0.6767], ["O", 0.142, 0.1461, 0.9773], ["O", 0.9563, 0.2824, 0.9537], ["Ca", 0.1511, 0.8074, 0.4987], ["Ca", 0.5655, 0.2884, 0.8712], ["Ca", 0.1201, 0.114, 0.8202], ["O", 0.4841, 0.8315, 0.9679], ["O", 0.5414, 0.8064, 0.504], ["O", 0.3863, 0.3777, 0.9757], ["Ca", 0.7792, 0.0905, 0.8148], ["Ca", 0.6939, 0.9832, 0.7222], ["O", 0.8548, 0.0855, 0.694], ["Ca", 0.2261, 0.8668, 0.6665], ["Ca", 0.4685, 0.639, 0.4804], ["O", 0.1911, 0.2202, 0.5703], ["O", 0.6043, 0.6156, 0.4266], ["Ca", 0.9444, 0.2351, 0.7504], ["Ca", 0.6479, 0.8519, 0.5543], ["Ca", 0.7755, 0.1805, 0.5194], ["Ca", 0.034, 0.321, 0.5546], ["Ca", 0.49, 0.4513, 0.7399], ["O", 0.7775, 0.3542, 0.8682], ["O", 0.0144, 0.6796, 0.96], ["O", 0.6231, 0.0686, 0.6589], ["O", 0.2947, 0.4576, 0.7431], ["O", 0.5222, 0.8849, 0.8871], ["O", 0.867, 0.3857, 0.4332], ["Ca", 0.7386, 0.3848, 0.8028], ["Ca", 0.2988, 0.9912, 0.759], ["O", 0.7272, 0.6049, 0.8231], ["O", 0.4159, 0.9125, 0.6653], ["O", 0.2659, 0.6847, 0.4594], ["Ca", 0.172, 0.2591, 0.6376], ["Ca", 0.9299, 0.6236, 0.8102], ["Sc", 0.1535, 0.791, 0.8332], ["Ca", 0.1631, 0.133, 0.5058], ["Ca", 0.9323, 0.9576, 0.518], ["Ca", 0.6772, 0.8167, 0.8454], ["O", 0.4964, 0.0036, 0.7371], ["O", 0.1243, 0.2964, 0.7911], ["Ca", 0.9687, 0.7459, 0.8987], ["O", 0.6855, 0.2536, 0.4629], ["Ca", 0.6611, 0.5844, 0.6572], ["O", 0.8671, 0.8752, 0.6146], ["O", 0.6211, 0.6454, 0.9848], ["O", 0.7667, 0.7245, 0.8937], ["Sc", 0.4535, 0.3681, 0.651], ["Ca", 0.5609, 0.1625, 0.5926], ["Ca", 0.4836, 0.3003, 0.4813], ["Ca", 0.2482, 0.2544, 0.9239], ["O", 0.2917, 0.429, 0.6302], ["O", 0.9197, 0.4331, 0.7869], ["O", 0.3388, 0.1575, 0.7926], ["O", 0.6716, 0.7877, 0.6962], ["O", 0.1366, 0.1159, 0.4329], ["O", 0.1697, 0.462, 0.5386], ["Ca", 0.9975, 0.3543, 0.8448], ["O", 0.5808, 0.3991, 0.612], ["Ca", 0.345, 0.801, 0.9216], ["Ca", 0.2203, 0.542, 0.8888], ["O", 0.0398, 0.0643, 0.7642], ["Ca", 0.5956, 0.5359, 0.5631], ["Ca", 0.4726, 0.7953, 0.7169], ["O", 0.7709, 0.4999, 0.9513], ["Ca", 0.5317, 0.183, 0.7753], ["O", 0.6441, 0.6994, 0.6002], ["O", 0.4448, 0.1911, 0.5357], ["O", 0.0356, 0.539, 0.4572], ["Ca", 0.8188, 0.0623, 0.6298], ["Ca", 0.5775, 0.879, 0.6348], ["Ca", 0.2786, 0.5665, 0.6815], ["O", 0.7072, 0.0146, 0.952], ["O", 0.4031, 0.1772, 0.8903], ["O", 0.9065, 0.7124, 0.7474], ["O", 0.7864, 0.7427, 0.4574], ["O", 0.2665, 0.0903, 0.7036], ["O", 0.4812, 0.5266, 0.6801], ["O", 0.2475, 0.9309, 0.8202], ["O", 0.0113, 0.3981, 0.6169], ["O", 0.7466, 0.9017, 0.786], ["O", 0.9856, 0.7631, 0.5369], ["Ca", 0.0552, 0.0581, 0.6953], ["Ca", 0.4218, 0.0353, 0.8463], ["O", 0.7453, 0.9847, 0.5165], ["O", 0.739, 0.2116, 0.7629], ["Ca", 0.6635, 0.8142, 0.9377], ["O", 0.169, 0.7266, 0.6231], ["O", 0.2736, 0.7418, 0.7205], ["Sc", 0.9578, 0.4576, 0.6694], ["O", 0.0482, 0.8628, 0.7043], ["Ca", 0.9445, 0.8946, 0.7738], ["O", 0.5149, 0.0417, 0.4554], ["Ca", 0.301, 0.3444, 0.8225], ["Sc", 0.0857, 0.7125, 0.7298], ["O", 0.9715, 0.1571, 0.5196], ["O", 0.0655, 0.3083, 0.7013], ["O", 0.4539, 0.4801, 0.5217], ["O", 0.6031, 0.1228, 0.8363], ["O", 0.3287, 0.5455, 0.8349], ["O", 0.7943, 0.3899, 0.6733], ["Sc", 0.4393, 0.0866, 0.6823], ["O", 0.2181, 0.9581, 0.5339], ["Ca", 0.4385, 0.9913, 0.5168], ["O", 0.496, 0.2711, 0.7053], ["O", 0.8651, 0.6042, 0.6473], ["O", 0.1792, 0.7407, 0.8865], ["O", 0.5856, 0.4963, 0.8864], ["O", 0.9828, 0.8185, 0.835], ["O", 0.762, 0.201, 0.5849], ["Ca", 0.5224, 0.5579, 0.8291], ["Ca", 0.894, 0.6158, 0.499], ["Ca", 0.7899, 0.382, 0.6053], ["Ca", 0.8417, 0.2031, 0.9067], ["Ca", 0.2919, 0.0591, 0.5904], ["O", 0.5633, 0.2399, 0.9542], ["O", 0.3653, 0.8751, 0.429], ["O", 0.3013, 0.9901, 0.9497], ["O", 0.9373, 0.1557, 0.8515], ["Ca", 0.2453, 0.2557, 0.7381], ["O", 0.8625, 0.8604, 0.9794], ["Ca", 0.0662, 0.8674, 0.5944], ["O", 0.1732, 0.4471, 0.9494], ["O", 0.0299, 0.9287, 0.4624], ["Ca", 0.9778, 0.484, 0.9435]]}, "definitions": "The barrier for holes is the channel's valence edge less the insulator's, and that for electrons is the insulator's conduction edge less the channel's. By our own rule, the glass's valence edge passes over one filled level for every 20 anions, which in oxides usually puts it 0.2 to 0.7 eV under the highest, and with nitrogen can put it further. Its conduction edge passes over up to as many empty levels that are spread over fewer than ten atoms.", "run_times": ["r²SCAN and HSE06 on the channel's crystal in our DFT code (8 atoms): 44 s on 16 vCPUs (Intel Xeon).", "melt, quench and vibrations of the glass with PET-MAD, 6 runs (115 atoms): 2,684 to 2,909 s each on 4 vCPUs (AMD EPYC).", "r²SCAN relaxation of the glass in our DFT code, 6 runs (115 atoms): 146 to 559 s each on 16 vCPUs (AMD EPYC, Intel Xeon).", "levels of the glass in our DFT code, once with HSE06 and twice with dielectric-dependent PBE0, 6 runs (115 atoms): 338 to 557 s each on 16 vCPUs (AMD EPYC, Intel Xeon).", "melt and quench of the insulator on the channel with PET-MAD, 10 runs (237 atoms): 529 to 1,147 s each on 16 vCPUs (AMD EPYC, Intel Xeon).", "r²SCAN relaxation of the stack in our DFT code, 10 runs (237 atoms): 375 to 648 s each on 16 vCPUs (AMD EPYC, Intel Xeon)."]}